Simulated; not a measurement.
{"formula": "Hf6AuAs2", "space_group": "P-62m", "property": "relaxed structure and formation energy", "method": {"name": "r²SCAN", "program": "our DFT code", "known_error": "On compounds other than oxides and halides in our tests, it missed measured formation enthalpies by 0.06 eV per atom and volumes by 1.6% on average. Its competing phases and elements may have used any of our builds. Put on one zero, their energies agreed within 0.13 meV per atom in nine of ten, but about one magnetic run in fifty ended in another state."}, "notes": ["A learned potential took the relaxation's first steps, and DFT finished it. No distortion of lower symmetry was looked for, except any that an order of spins or orbitals brings, so the crystal may be unstable against one.", "The values with spin–orbit coupling rest on a further run, with no atom moved. All the others leave it out. In our tests on six compounds, our DFT code and VASP differed by 0.01 eV per atom on average in the coupling's effect on the formation energy.", "The hull is built from a list of measured and predicted phases of these elements, in the same method. Most of those were relaxed by a learned potential and then loosely by DFT, which in a few left the potential's cell as it was.", "In our tests the cohesive energies of 22 transition metals missed by 0.4 eV per atom on average, and a compound carries its elements' errors in proportion.", "The states at the Fermi level are averaged over about 0.1 eV.", "A label such as Hf1 counts that element's sites, in the structure's order.", "The formation energy is relative to hcp Hf, fcc Au and black As (not its usual form).", "Our list of phases has no other structure of this formula, so none was compared."], "values": {"formation_energy_eV_per_atom": -0.676, "energy_above_hull_meV_per_atom": 80, "cohesive_energy_eV_per_atom": 5.94, "band_gap_eV": 0.0, "states_at_fermi_level_per_eV_per_atom": 0.5, "unenhanced_sommerfeld_coefficient_mJ_per_K2_per_mol_of_atoms": 1.17, "density_g_per_cm3": 13.28, "volume_Å3_per_atom": 19.69, "magnetic_order": "none", "formation_energy_with_spin_orbit_eV_per_atom": -0.696, "band_gap_with_spin_orbit_eV": 0.0, "states_at_fermi_level_with_spin_orbit_per_eV_per_atom": 0.49, "dimensions_of_bonding": 3, "is_polar": false, "nearest_neighbours_Å": {"Hf–Au": 2.69, "Hf–As": 2.79}, "neighbours": {"Hf1": "4 As at 2.91 Å, 8 Hf (2 at 3.05, 4 at 3.26 and 2 at 3.68 Å) and 1 Au at 3.06 Å", "Hf2": "2 Au at 2.69 Å, 2 As at 2.79 Å and 10 Hf at 3.05 to 3.68 Å", "Au": "9 Hf (6 at 2.69 and 3 at 3.06 Å)", "As": "9 Hf (3 at 2.79 and 6 at 2.91 Å)"}, "shortest_distances_of_other_pairs_Å": {"Au–Au": 3.68}, "lowest_mixture_of_other_formulas": [{"formula": "Hf2As", "space_group": "Pnnm", "share_of_atoms": 0.667, "formation_energy_eV_per_atom": -0.904, "structure_is_from": "the Materials Project"}, {"formula": "Hf2Au", "space_group": "I4/mmm", "share_of_atoms": 0.333, "formation_energy_eV_per_atom": -0.461, "structure_is_from": "the Materials Project"}], "energy_above_that_mixture_meV_per_atom": 80}, "structure": {"cell": {"a": 7.456, "c": 3.682}, "sites": [["Hf", "3f", 0.4108, 0, 0], ["Hf", "3g", 0.7374, 0, 0.5], ["Au", "1a", 0, 0, 0], ["As", "2d", "1/3", "2/3", 0.5]], "relaxed_in": "r²SCAN", "before_relaxation": {"source": "a calculated one from the Alexandria database", "space_group": "P-62m", "cell": {"a": 7.499, "c": 3.681}, "sites": [["Hf", "3f", 0.4107, 0, 0], ["Hf", "3g", 0.7363, 0, 0.5], ["Au", "1a", 0, 0, 0], ["As", "2d", "1/3", "2/3", 0.5]]}}, "notes_on_the_results": {"notes": ["Through its 4 As, Hf1 shares edges with 8 Hf, and corners with 16 Hf (Hf–As–Hf 70 to 141°). Through its 2 As, Hf2 shares edges with 2 Hf, and corners with 12 Hf (Hf–As–Hf 70 to 141°). That count leaves out Au.", "No lower state came from starting with parallel spins."]}, "run_times": {"relaxation_and_ground_state": ["The learned potential PET-MAD, first guess at the structure, which DFT may not use (9 atoms): 15 s on 4 vCPUs (AMD EPYC).", "Our DFT code, r²SCAN single point, 5 runs (9 atoms): from 20 s (250 k-points, spin-polarised, light settings) to 57 s (686 k-points) on 4 vCPUs (Intel Xeon), summing to 3.0 min.", "Our DFT code, r²SCAN relaxation (9 atoms, 250 k-points, 5 steps): 47 s on 4 vCPUs (Intel Xeon).", "Our DFT code, r²SCAN single point with band energies (9 atoms, 297 k-points, bands at 132 k-points): 39 s on 16 vCPUs (Intel Xeon).", "Our DFT code, r²SCAN single point with density of states (9 atoms, 128 k-points, 1,024-point k-mesh for the density of states): 19 s on 4 vCPUs (Intel Xeon).", "Our DFT code, r²SCAN+SOC single point with density of states (9 atoms, 128 k-points, 1,024-point k-mesh for the density of states): 88 s on 16 vCPUs (Intel Xeon).", "Together these used 51 vCPU-minutes."]}}